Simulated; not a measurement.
{"formula": "ScNbPd2Sn2", "space_group": "Pmn2_1", "property": "band gap", "method": {"name": "HSE06, without phonons or spin–orbit coupling, but for the values that name the coupling", "program": "dft", "known_error": "In our tests on nine compounds of Pd, Pt or Ir without moments, none an oxide, fluoride or chloride, HSE06 missed the measured gap by 0.3 eV on average, either way."}, "notes": ["The change that spin–orbit coupling makes to the gap is from HSE06 made self-consistent with it.", "Coordinates of k are in the reciprocal axes of the conventional cell."], "caution": "The crystal's structure or ground state is in some doubt; see the notes after the results.", "structure": {"cell": {"a": 4.429, "b": 8.897, "c": 6.283}, "sites": [["Sc", "2a", 0, 0.1219, 0], ["Nb", "2a", 0, 0.6265, 0.0069], ["Pd", "2a", 0, 0.3834, 0.2615], ["Pd", "2a", 0, 0.8659, 0.2456], ["Sn", "2a", 0, 0.1254, 0.4949], ["Sn", "2a", 0, 0.6259, 0.5109]], "relaxed_in": "r²SCAN", "starting_structure": "a calculated one from the Open Quantum Materials Database"}, "values": {"band_gap_eV": 0.57, "gap_type": "indirect", "valence_top_at": "zone-boundary point k = (0, 0.5, 0)", "conduction_bottom_at": "zone-boundary point k = (0.5, 0, 0)", "least_direct_gap_eV": 0.72, "least_direct_gap_at": "Γ", "band_gap_with_spin_orbit_eV": 0.56, "least_direct_gap_with_spin_orbit_eV": 0.69}, "ground_state": {"method": "r²SCAN", "program": "dft", "energy_above_hull_meV_per_atom": 12, "band_gap_eV": 0.41, "band_gap_with_spin_orbit_eV": 0.4, "magnetic_order": "none"}, "notes_on_the_results": {"notes": ["The remaining notes are on the crystal's structure and ground state.", "The crystal lies 12 meV per atom above another structure of this formula, one from our own calculations in space group I-42d."]}, "run_times": {"this_property": ["HSE06 single point with band energies, 2 runs (12 atoms): 21 s (16 k-points, bands at 1 k-point) and 68 s (90 k-points, bands at 5 k-points) on 16 vCPUs (AMD EPYC).", "HSE06+SOC single point with band energies (12 atoms, 16 k-points, bands at 1 k-point): 3.1 min on 16 vCPUs (AMD EPYC).", "Together these used 74 vCPU-minutes."]}}